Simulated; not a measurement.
{"formula": "Cs2Mn(SeO4)2·6H2O", "space_group": "P2_1/c", "property": "electric field gradients and quadrupole couplings", "method": {"name": "r²SCAN+U (U = 1.7 eV on Mn)", "program": "dft", "known_error": "In our tests on 74 crystals, none a known magnet or with a U, 83 quadrupole couplings lay typically 10% from the measured ones, but small ones can be far off, and in four salts with nearly degenerate d orbitals Fe's Mössbauer splittings were mostly 1.6 to 3 times too large."}, "notes": ["The gradients are for atoms at rest. Vzz is the tensor's principal value of largest size. A coupling is the size of eQVzz/h, for the isotope's tabulated quadrupole moment Q (Stone, IAEA, INDC(NDS)-0833, 2021). A site's number counts its element's sites in the structure's order.", "The gradients are those of the magnetic state, whose order, uneven filling of the orbitals or slight distortion can give a site a gradient or an asymmetry that the structure's symmetry forbids. Where it makes a site's atoms differ, the largest is given. An NQR line leaves out the hyperfine field of that order, which would split it.", "Our tests had no ²H. Where water or a CH₃, NH₃ or NH₄ group turns, a measured coupling is an average, and can be far smaller.", "The remaining notes are on the crystal's structure and ground state.", "In our tests on oxides of divalent Mn or Ni, the gap in r²SCAN with a U was mostly too narrow, by up to 1.8 eV.", "r²SCAN+U can choose the wrong magnetic order, or give one to a crystal that really has none."], "caution": "Some of these results are doubtful; see the notes after them.", "structure": {"cell": {"a": 6.503, "b": 13.135, "c": 9.563, "beta": 106.27}, "sites": [["Cs", "4e", 0.3517, 0.1476, 0.6358], ["Mn", "2a", 0, 0, 0], ["H", "4e", 0.0141, 0.6837, 0.6546], ["H", "4e", 0.0753, 0.5983, 0.7743], ["H", "4e", 0.0956, 0.1299, 0.2397], ["H", "4e", 0.3176, 0.0979, 0.2121], ["H", "4e", 0.342, 0.5626, 0.4033], ["H", "4e", 0.3207, 0.6399, 0.5215], ["Se", "4e", 0.2597, 0.6431, 0.1002], ["O", "4e", 0.0074, 0.1113, 0.8273], ["O", "4e", 0.0402, 0.6844, 0.1372], ["O", "4e", 0.1656, 0.1123, 0.1647], ["O", "4e", 0.1997, 0.5711, 0.9538], ["O", "4e", 0.299, 0.5677, 0.4935], ["O", "4e", 0.4052, 0.5747, 0.2378], ["O", "4e", 0.4056, 0.7409, 0.0776]], "relaxed_in": "r²SCAN+U (U = 1.7 eV on Mn)", "starting_structure": "a measured one from the Crystallography Open Database"}, "values": {"sites": {"Cs": {"Vzz_1e21_V_per_m2": 3.32, "asymmetry": 0.46, "isotope": "133Cs", "quadrupole_coupling_size_MHz": 0.276, "highest_NQR_line_MHz": 0.058}, "Mn": {"Vzz_1e21_V_per_m2": -2.39, "asymmetry": 0.54, "Vzz_axis": "at 15° to its shortest bond (to O)", "isotope": "55Mn", "quadrupole_coupling_size_MHz": 19.1, "highest_NQR_line_MHz": 5.44}, "H1": {"Vzz_1e21_V_per_m2": 3.28, "asymmetry": 0.11, "isotope": "2H", "quadrupole_coupling_size_MHz": 0.226, "highest_NQR_line_MHz": 0.176}, "H2": {"Vzz_1e21_V_per_m2": 3.23, "asymmetry": 0.12, "isotope": "2H", "quadrupole_coupling_size_MHz": 0.223, "highest_NQR_line_MHz": 0.174}, "H3": {"Vzz_1e21_V_per_m2": 3.46, "asymmetry": 0.12, "isotope": "2H", "quadrupole_coupling_size_MHz": 0.239, "highest_NQR_line_MHz": 0.186}, "H4": {"Vzz_1e21_V_per_m2": 3.28, "asymmetry": 0.12, "isotope": "2H", "quadrupole_coupling_size_MHz": 0.226, "highest_NQR_line_MHz": 0.177}, "H5": {"Vzz_1e21_V_per_m2": 3.38, "asymmetry": 0.13, "isotope": "2H", "quadrupole_coupling_size_MHz": 0.234, "highest_NQR_line_MHz": 0.183}, "H6": {"Vzz_1e21_V_per_m2": 3.23, "asymmetry": 0.13, "isotope": "2H", "quadrupole_coupling_size_MHz": 0.224, "highest_NQR_line_MHz": 0.175}, "Se": {"Vzz_1e21_V_per_m2": -1.4, "asymmetry": 0.82}, "O1": {"Vzz_1e21_V_per_m2": -13.0, "asymmetry": 0.75, "isotope": "17O", "quadrupole_coupling_size_MHz": 8.07, "highest_NQR_line_MHz": 2.23}, "O2": {"Vzz_1e21_V_per_m2": 17.0, "asymmetry": 0.11, "isotope": "17O", "quadrupole_coupling_size_MHz": 10.5, "highest_NQR_line_MHz": 3.15}, "O3": {"Vzz_1e21_V_per_m2": -12.9, "asymmetry": 0.81, "isotope": "17O", "quadrupole_coupling_size_MHz": 8.01, "highest_NQR_line_MHz": 2.19}, "O4": {"Vzz_1e21_V_per_m2": 17.3, "asymmetry": 0.06, "isotope": "17O", "quadrupole_coupling_size_MHz": 10.7, "highest_NQR_line_MHz": 3.22}, "O5": {"Vzz_1e21_V_per_m2": -13.0, "asymmetry": 0.72, "isotope": "17O", "quadrupole_coupling_size_MHz": 8.06, "highest_NQR_line_MHz": 2.23}, "O6": {"Vzz_1e21_V_per_m2": 16.9, "asymmetry": 0.12, "isotope": "17O", "quadrupole_coupling_size_MHz": 10.4, "highest_NQR_line_MHz": 3.12}, "O7": {"Vzz_1e21_V_per_m2": 17.0, "asymmetry": 0.08, "isotope": "17O", "quadrupole_coupling_size_MHz": 10.5, "highest_NQR_line_MHz": 3.15}}}, "ground_state": {"method": "r²SCAN+U", "program": "dft", "energy_above_hull_meV_per_atom": 0, "magnetic_order": "ferromagnetic", "kind_of_order_is_decided_in_this_method": false}, "notes_on_the_results": {"notes": ["By Löwdin's projections, Mn's d orbitals hold 5.19 electrons, and dxy + dx²−y² − (dxz + dyz)/2 − dz² is −0.01, with z along the axis of Vzz. These counts move charge from anions to cations, so they compare only between sites with like neighbours, and to about 0.03 electron. A positive imbalance makes Vzz more positive, but uneven p orbitals, which aren't counted, often outweigh it.", "Where the asymmetry is near 1, Vzz's sign and axis say little.", "The remaining notes are on the crystal's structure and ground state.", "The magnetic order is undecided, since the lowest states are too close to rank with confidence."]}, "run_times": {"this_property": ["r²SCAN+U single point with electric field gradients (62 atoms, 48 k-points, spin-polarised): 78 s on 16 vCPUs (AMD EPYC).", "r²SCAN+U single point (62 atoms, 48 k-points, spin-polarised): 1.8 min on 16 vCPUs (AMD EPYC).", "Together these used 50 vCPU-minutes."]}}